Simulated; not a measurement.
{"formula": "MgPt5As", "space_group": "P4/mmm", "property": "plasma frequency and Fermi velocity", "method": {"name": "r²SCAN", "program": "The DFT code and BoltzTraP2 26.3.1", "known_error": "In our tests on 28 metals, its plasma frequencies missed the measured ones by 13% in the median and were mostly too high, most of all in the magnets Fe and FeSn, at 1.7 and 2.6 times the measured."}, "notes": ["BoltzTraP2 interpolated the bands from 192 irreducible k-points. The sums over the Fermi surface are at 300 K, without spin–orbit coupling. The plasma frequency is Drude's, unscreened. All electrons are taken to have one mean free path λ, which isn't calculated. Correlations that make electrons heavier are left out."], "values": {"plasma_frequency_eV": 4.16, "rms_fermi_velocity_1e5_m_per_s": 5.23, "resistivity_times_mean_free_path_1e-16_ohm_m2": 16.9, "lowest_plasma_frequency_eV": 3.81, "highest_plasma_frequency_eV": 4.32, "resistivity_times_mean_free_path_along_best_axis_1e-16_ohm_m2": 16.2, "resistivity_times_mean_free_path_along_worst_axis_1e-16_ohm_m2": 18.6}, "structure": {"cell": {"a": 3.948, "c": 7.126}, "sites": [["Mg", "1a", 0, 0, 0], ["Pt", "1c", 0.5, 0.5, 0], ["Pt", "4i", 0, 0.5, 0.2793], ["As", "1d", 0.5, 0.5, 0.5]], "relaxed_in": "r²SCAN", "starting_structure": "a calculated one from the Materials Project"}, "ground_state": {"method": "r²SCAN", "program": "dft", "energy_above_hull_meV_per_atom": 0, "magnetic_order": "none"}, "notes_on_the_results": {"notes": ["The plasma frequency is 4.32 eV in the ab plane and 3.81 along c, with a root mean square of 4.16.", "The resistivity times λ is 16.2 × 10⁻¹⁶ Ω m² in the ab plane and 18.6 along c, with a harmonic mean of 16.9."]}, "run_times": {"this_property": ["r²SCAN single point with band energies, 2 runs (7 atoms, 384 k-points): 7 s (bands at 75 k-points) and 11 s (bands at 192 k-points) on 4 vCPUs (AMD EPYC).", "r²SCAN single point with band energies (7 atoms, 384 k-points, bands at 320 k-points): 11 s on 16 vCPUs (Intel Xeon).", "BoltzTraP2, band interpolation and Boltzmann transport, 2 runs (7 atoms, 5 bands): 8 s (75 irreducible k-points) and 9 s (192 irreducible k-points) on 4 vCPUs (AMD EPYC).", "Together these used 5.3 vCPU-minutes."]}}